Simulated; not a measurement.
{"material": "amorphous Ga₀.₇Y₀.₃O₁.₅ on GaN", "family": "amorphous insulators on GaN and silicon carbide", "design": {"channel": "GaN", "host": "Ga", "guest": "Y", "share": 0.3, "nitrogen": 0}, "what": "one cell of amorphous Ga₀.₇Y₀.₃O₁.₅", "formula": "Ga32Y14O69", "method": "Quenched from the melt with the learned potential PET-MAD, which also gave the vibrations, and relaxed with its cell in r²SCAN (our DFT code). The gap with vibrations is from one snapshot, so its difference from the gap at rest is noisy. A gap is at Γ. It passes over one filled level for every 20 anions, and up to as many empty ones that are spread over fewer than ten atoms. The optical permittivity is from r²SCAN in VASP.", "check_against_measurements": {"summary": "Barriers for holes were compared with 18 photoemission values from three groups, mostly of simple oxides on GaN. A change of insulator within one group's values was 0.63 eV off, against 1.03 eV for predicting no change, but among the metal oxides alone it was hardly better than predicting no change. Barriers for electrons failed the same check (1.6 eV off, no better than no change), and oxynitrides, the interface's own dipole and the other properties are unchecked.", "properties": {"barrier for holes": {"bar": "missed, with an error in a change of 0.63 eV, where 0.5 was allowed and predicting no change gives 1.03", "least_change_taken_as_resolved": "0.65 eV"}}, "failed": {"barrier for electrons": "an error in a change of 1.63 eV, against a bar of 0.50 and 1.60 for predicting no change"}}, "known_limit": "Against 12 measured cases on GaN and SiC, ten of this method's conduction edges were within about 0.8 eV, as often high as low. MgO's was about 3 eV too low, and that of an oxide of Al and Ti 1.5 eV too high. So a change in the barrier for electrons between insulators was no better than predicting none.", "caveats": ["By our own rule, a cell is partly crystallised if its cations' strongest Bragg peak is over half a perfect crystal's. Glassy ones have 0.15 to 0.4 of it, and some lie between.", "The hybrid's gaps of these glasses can miss those of real films by about 2 eV either way. Silica's is 9.9 eV against a measured 8.9 (Afanas'ev and Stesmans, 2000), and MgO's barriers on GaN are 2.3 eV for holes and 0.1 for electrons, against a measured 1.2 and 2.8 (Supardan and colleagues, 2019)."], "quench_ps": 13.8, "partly_crystallised": false, "density_g_cm3": 5.081, "optical_permittivity_zz": 3.514, "gap_ev": {"r2scan": 3.242, "hse06": 4.324, "dielectric_dependent_pbe0": 5.394, "dielectric_dependent_pbe0_with_vibrations": 5.127}, "cations": {"Ga": {"anions_around": 4.375, "median_bond_angstrom": 1.875}, "Y": {"anions_around": 6.786, "median_bond_angstrom": 2.318}}, "largest_force_left_ev_angstrom": 0.052, "structure_from_learned_potential": {"lattice_angstrom": [[11.478, 0.0, 0.0], [0.0, 11.478, 0.0], [0.0, 0.0, 11.478]], "sites_fractional": [["O", 0.0851, 0.682, 0.3864], ["Y", 0.6875, 0.9875, 0.9439], ["Y", 0.3965, 0.5706, 0.5117], ["O", 0.7097, 0.5544, 0.8024], ["O", 0.3464, 0.72, 0.395], ["O", 0.8075, 0.9752, 0.7934], ["O", 0.5482, 0.9658, 0.8135], ["Ga", 0.7955, 0.4829, 0.915], ["O", 0.9857, 0.7829, 0.0828], ["O", 0.013, 0.2397, 0.9685], ["O", 0.7209, 0.9156, 0.5699], ["O", 0.5013, 0.2049, 0.2672], ["O", 0.0375, 0.1589, 0.2263], ["O", 0.3139, 0.6577, 0.687], ["O", 0.7021, 0.7955, 0.3405], ["Ga", 0.4138, 0.6587, 0.26], ["Y", 0.3383, 0.3194, 0.8195], ["O", 0.1702, 0.8687, 0.5177], ["O", 0.5278, 0.7271, 0.7558], ["Y", 0.1129, 0.2619, 0.6045], ["Ga", 0.6816, 0.7142, 0.8074], ["Ga", 0.591, 0.4364, 0.6165], ["Ga", 0.5292, 0.4472, 0.0263], ["Y", 0.6154, 0.0485, 0.6528], ["Ga", 0.8492, 0.8783, 0.6677], ["O", 0.4633, 0.451, 0.7124], ["Ga", 0.2572, 0.4739, 0.1713], ["Ga", 0.5881, 0.8815, 0.2602], ["Ga", 0.8922, 0.3593, 0.3329], ["O", 0.3035, 0.9267, 0.805], ["O", 0.1085, 0.5638, 0.1332], ["O", 0.1198, 0.9882, 0.9659], ["O", 0.4383, 0.4027, 0.1511], ["O", 0.0184, 0.9455, 0.6922], ["O", 0.5038, 0.3146, 0.9389], ["Ga", 0.2056, 0.7926, 0.3832], ["O", 0.8822, 0.9264, 0.259], ["O", 0.4029, 0.7677, 0.9596], ["O", 0.9568, 0.2959, 0.4777], ["Y", 0.1526, 0.541, 0.7429], ["O", 0.8804, 0.0166, 0.0317], ["Ga", 0.292, 0.6529, 0.9751], ["O", 0.7444, 0.4024, 0.6397], ["O", 0.2727, 0.1073, 0.2476], ["Ga", 0.7927, 0.5082, 0.1559], ["O", 0.1246, 0.0995, 0.4909], ["O", 0.3111, 0.5176, 0.8798], ["O", 0.6716, 0.1525, 0.0484], ["Ga", 0.6605, 0.2618, 0.9375], ["Ga", 0.0362, 0.9681, 0.5265], ["Ga", 0.7825, 0.2593, 0.7142], ["Ga", 0.1761, 0.4301, 0.4147], ["O", 0.816, 0.7279, 0.7217], ["O", 0.7888, 0.229, 0.3288], ["O", 0.3747, 0.0049, 0.0651], ["Ga", 0.3306, 0.9594, 0.211], ["O", 0.2877, 0.5012, 0.3289], ["Ga", 0.1549, 0.1544, 0.3425], ["Ga", 0.4444, 0.8506, 0.8287], ["O", 0.8633, 0.584, 0.5252], ["O", 0.6739, 0.6308, 0.1432], ["Y", 0.7812, 0.0899, 0.1935], ["Y", 0.0386, 0.9551, 0.1409], ["O", 0.144, 0.6763, 0.9067], ["O", 0.4786, 0.1183, 0.5173], ["Ga", 0.9868, 0.6864, 0.5172], ["Ga", 0.83, 0.551, 0.6807], ["O", 0.2382, 0.2773, 0.4218], ["O", 0.7359, 0.1771, 0.5831], ["O", 0.7432, 0.4494, 0.3108], ["O", 0.5217, 0.5813, 0.9459], ["O", 0.5898, 0.5822, 0.5524], ["Y", 0.1781, 0.822, 0.7021], ["O", 0.4911, 0.7737, 0.1786], ["Ga", 0.5595, 0.7082, 0.0435], ["O", 0.9035, 0.0361, 0.4618], ["Y", 0.56, 0.3792, 0.3049], ["O", 0.2025, 0.3304, 0.1319], ["O", 0.6697, 0.0205, 0.3483], ["Y", 0.8055, 0.7816, 0.1461], ["O", 0.8824, 0.571, 0.0153], ["O", 0.1987, 0.873, 0.2442], ["O", 0.9473, 0.2176, 0.7285], ["Y", 0.7069, 0.6182, 0.4013], ["O", 0.6712, 0.9276, 0.1313], ["Ga", 0.38, 0.2469, 0.5189], ["O", 0.4859, 0.3703, 0.4912], ["O", 0.913, 0.3746, 0.1683], ["Ga", 0.0429, 0.2863, 0.119], ["O", 0.4519, 0.9507, 0.3168], ["Ga", 0.026, 0.5911, 0.2672], ["O", 0.922, 0.832, 0.5105], ["O", 0.6609, 0.1801, 0.7953], ["O", 0.8731, 0.6265, 0.2546], ["O", 0.3314, 0.6098, 0.1254], ["O", 0.5174, 0.5662, 0.3388], ["Ga", 0.8449, 0.1803, 0.4714], ["Ga", 0.0285, 0.6476, 0.0167], ["Ga", 0.5245, 0.087, 0.3685], ["Ga", 0.7958, 0.9171, 0.4158], ["O", 0.1936, 0.4583, 0.5689], ["Ga", 0.2738, 0.0199, 0.9372], ["O", 0.0373, 0.4497, 0.3423], ["O", 0.6773, 0.7834, 0.9532], ["Y", 0.9701, 0.0596, 0.8682], ["O", 0.3038, 0.2355, 0.6547], ["O", 0.9467, 0.4882, 0.7858], ["O", 0.1418, 0.3514, 0.7833], ["Y", 0.3712, 0.2104, 0.1128], ["Ga", 0.9884, 0.3333, 0.8409], ["O", 0.8057, 0.3278, 0.8736], ["O", 0.6917, 0.4198, 0.0431], ["Ga", 0.438, 0.5917, 0.7908], ["O", 0.063, 0.6795, 0.6547], ["O", 0.2995, 0.1772, 0.9321]]}, "structure_after_r2scan": {"lattice_angstrom": [[10.837, -0.098, -0.202], [-0.098, 12.1, -0.067], [-0.202, -0.067, 11.419]], "sites_fractional": [["O", 0.0942, 0.6861, 0.403], ["Y", 0.6811, 0.9881, 0.9534], ["Y", 0.3938, 0.5711, 0.4897], ["O", 0.748, 0.5836, 0.7855], ["O", 0.358, 0.7205, 0.3839], ["O", 0.7872, 0.0223, 0.7915], ["O", 0.5317, 0.9568, 0.8165], ["Ga", 0.7415, 0.4983, 0.9208], ["O", 0.9864, 0.7808, 0.0527], ["O", 0.9955, 0.2535, 0.9684], ["O", 0.7047, 0.9268, 0.5803], ["O", 0.4844, 0.1989, 0.2616], ["O", 0.0038, 0.1764, 0.2314], ["O", 0.3481, 0.6127, 0.6701], ["O", 0.7046, 0.8024, 0.3456], ["Ga", 0.4283, 0.6642, 0.2508], ["Y", 0.3544, 0.3075, 0.8106], ["O", 0.1744, 0.8834, 0.5005], ["O", 0.5515, 0.7218, 0.7553], ["Y", 0.1065, 0.26, 0.6107], ["Ga", 0.7175, 0.7317, 0.8101], ["Ga", 0.5906, 0.4291, 0.599], ["Ga", 0.5073, 0.4473, 0.034], ["Y", 0.5968, 0.0569, 0.665], ["Ga", 0.8451, 0.9194, 0.6781], ["O", 0.502, 0.4286, 0.7311], ["Ga", 0.2615, 0.4665, 0.1759], ["Ga", 0.5884, 0.8867, 0.2577], ["Ga", 0.8823, 0.3579, 0.3384], ["O", 0.2863, 0.8848, 0.8117], ["O", 0.1119, 0.5638, 0.1468], ["O", 0.1156, 0.9756, 0.9384], ["O", 0.42, 0.3929, 0.1581], ["O", 0.0144, 0.9747, 0.6956], ["O", 0.4885, 0.3075, 0.9643], ["Ga", 0.2136, 0.7997, 0.3795], ["O", 0.9097, 0.9271, 0.2477], ["O", 0.4212, 0.7385, 0.9479], ["O", 0.953, 0.2862, 0.4742], ["Y", 0.1733, 0.5372, 0.7313], ["O", 0.8879, 0.0231, 0.028], ["Ga", 0.3002, 0.6346, 0.9712], ["O", 0.7534, 0.3972, 0.6274], ["O", 0.2244, 0.0817, 0.2168], ["Ga", 0.7939, 0.5121, 0.1616], ["O", 0.1256, 0.1085, 0.4897], ["O", 0.3373, 0.5107, 0.8812], ["O", 0.6813, 0.151, 0.0469], ["Ga", 0.6529, 0.2623, 0.9469], ["Ga", 0.0472, 0.975, 0.5273], ["Ga", 0.7633, 0.2665, 0.7182], ["Ga", 0.1711, 0.4094, 0.4137], ["O", 0.8639, 0.7975, 0.7732], ["O", 0.7588, 0.2373, 0.3306], ["O", 0.3777, 0.0025, 0.0572], ["Ga", 0.3259, 0.9549, 0.198], ["O", 0.272, 0.5006, 0.3342], ["Ga", 0.1379, 0.1494, 0.3364], ["Ga", 0.4436, 0.8275, 0.8143], ["O", 0.8677, 0.6087, 0.5388], ["O", 0.6757, 0.6367, 0.1483], ["Y", 0.8019, 0.0872, 0.2], ["Y", 0.0526, 0.9466, 0.1254], ["O", 0.1414, 0.6571, 0.9132], ["O", 0.4739, 0.1175, 0.5071], ["Ga", 0.9991, 0.7119, 0.535], ["Ga", 0.8449, 0.526, 0.6691], ["O", 0.2409, 0.27, 0.3957], ["O", 0.7234, 0.1778, 0.5871], ["O", 0.7493, 0.4593, 0.3243], ["O", 0.5715, 0.5593, 0.9371], ["O", 0.593, 0.5712, 0.5471], ["Y", 0.0849, 0.8216, 0.8069], ["O", 0.4945, 0.7788, 0.1699], ["Ga", 0.5695, 0.7036, 0.0377], ["O", 0.8964, 0.0405, 0.4595], ["Y", 0.5709, 0.3665, 0.2954], ["O", 0.1912, 0.33, 0.1314], ["O", 0.6753, 0.0208, 0.3463], ["Y", 0.8136, 0.7857, 0.1528], ["O", 0.8728, 0.5565, 0.0138], ["O", 0.2062, 0.8503, 0.2251], ["O", 0.9364, 0.2339, 0.7356], ["Y", 0.7093, 0.6234, 0.3982], ["O", 0.6802, 0.9322, 0.1352], ["Ga", 0.3787, 0.2419, 0.5042], ["O", 0.4862, 0.3637, 0.4787], ["O", 0.9036, 0.3814, 0.1755], ["Ga", 0.0244, 0.2926, 0.1225], ["O", 0.4479, 0.9557, 0.3113], ["Ga", 0.0379, 0.5883, 0.2892], ["O", 0.9192, 0.8449, 0.5224], ["O", 0.6251, 0.2007, 0.7928], ["O", 0.8822, 0.6327, 0.2526], ["O", 0.3526, 0.5913, 0.1182], ["O", 0.5215, 0.5598, 0.3256], ["Ga", 0.8288, 0.1777, 0.4696], ["Ga", 0.022, 0.6354, 0.0286], ["Ga", 0.5257, 0.0887, 0.3609], ["Ga", 0.7857, 0.9193, 0.434], ["O", 0.1889, 0.4343, 0.5695], ["Ga", 0.2846, 0.0077, 0.9162], ["O", 0.0221, 0.4561, 0.3627], ["O", 0.6921, 0.7858, 0.9613], ["Y", 0.9655, 0.0873, 0.8701], ["O", 0.309, 0.2321, 0.6441], ["O", 0.9729, 0.4801, 0.7648], ["O", 0.1574, 0.349, 0.7913], ["Y", 0.3535, 0.2059, 0.1033], ["Ga", 0.9942, 0.3469, 0.8423], ["O", 0.7739, 0.3547, 0.8734], ["O", 0.6725, 0.416, 0.0787], ["Ga", 0.4728, 0.5749, 0.7794], ["O", 0.0862, 0.6934, 0.6718], ["O", 0.2982, 0.1587, 0.9112]]}, "run_times": ["r²SCAN and HSE06 on the channel's crystal in our DFT code (4 atoms): 11 s on 16 vCPUs (Intel Xeon).", "melt, quench and vibrations of the glass with PET-MAD, 6 runs (115 atoms): 2,493 to 2,581 s each on 4 vCPUs (AMD EPYC).", "r²SCAN relaxation of the glass in our DFT code, 6 runs (115 atoms): 159 to 598 s each on 16 vCPUs (AMD EPYC, Intel Xeon).", "levels of the glass in our DFT code, once with HSE06 and twice with dielectric-dependent PBE0, 6 runs (115 atoms): 374 to 650 s each on 16 vCPUs (AMD EPYC).", "melt and quench of the insulator on the channel with PET-MAD, 10 runs (302 atoms): 751 to 1,780 s each on 16 vCPUs (AMD EPYC, Intel Xeon).", "r²SCAN relaxation of the stack in our DFT code, 10 runs (392 atoms): 358 to 1,134 s each on 16 vCPUs (AMD EPYC, Intel Xeon)."]}